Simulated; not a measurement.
{"formula": "Ag2In2Te3S", "space_group": "C2", "property": "dielectric response", "method": {"name": "r²SCAN perturbation theory for the field, and r²SCAN+rVV10 finite displacements for the vibrations, at 0 K", "program": "dft"}, "notes": ["In our tests on crystals that have gaps under 1.5 eV and no Pb or Bi, the electronic permittivity was up to 40% off.", "The indices and the reflectance, at normal incidence, hold well below the gap and above the vibrations, and the polarisability is by Clausius and Mossotti's relation. A single permittivity is a mean over directions, and the single index and the reflectance follow from the mean electronic permittivity. The principal indices are listed lowest first, and the birefringence is their spread.", "Tensors have x along a and y in the plane of a and b, and a Born tensor is that of the atom at its site's listed position, with a row for each direction of the field. An element's sites are numbered in the structure's order.", "The listed frequencies are harmonic, at Γ and transverse, with each degenerate set given once. Stability away from Γ wasn't calculated.", "The static permittivity is for a cell that keeps its shape, so it leaves out any part from a piezoelectric strain.", "The values leave out spin–orbit coupling.", "The remaining notes are on the crystal's structure and ground state.", "r²SCAN+rVV10 puts Cu's and Ag's filled d levels too high, so such a compound's gap is typically 0.6 to 1.1 eV too narrow, and can close.", "With spin–orbit coupling a gap in r²SCAN+rVV10 is usually too narrow, so it needn't be nearer the real one than the gap without."], "caution": "Some of these results are doubtful; see the notes after them.", "values": {"static_permittivity": 11.9, "electronic_permittivity": 9.02, "ionic_permittivity": 2.89, "refractive_index": 3.0, "principal_refractive_indices": [2.985, 2.991, 3.037], "birefringence": 0.052, "reflectance_below_the_gap": 0.251, "electronic_polarisability_Å3_per_formula_unit": 42.8, "static_permittivity_tensor": [[12.2, 0, 0.3], [0, 11.6, 0], [0.3, 0, 12.0]], "electronic_permittivity_tensor": [[9.22, 0, -0.02], [0, 8.91, 0], [-0.02, 0, 8.94]], "born_charges_e": [{"site": "Ag", "mean": 1.17, "tensor": [[1.1, 0.08, -0.05], [-0.02, 1.19, 0.03], [0, -0.13, 1.22]]}, {"site": "In", "mean": 2.84, "tensor": [[2.93, 0.07, 0.12], [-0.09, 2.74, 0.32], [0.06, -0.32, 2.87]]}, {"site": "Te1", "mean": -1.78, "tensor": [[-1.24, 0, -0.1], [0, -1.64, 0], [-0.16, 0, -2.45]]}, {"site": "Te2", "mean": -1.81, "tensor": [[-1.68, 0.48, -0.28], [0.62, -1.95, 0.28], [-0.24, 0.29, -1.8]]}, {"site": "S", "mean": -2.63, "tensor": [[-3.45, 0, 0.53], [0, -2.31, 0], [0.51, 0, -2.13]]}], "infrared_active_frequencies_cm-1": [24, 30, 45, 50, 56, 56, 96, 103, 122, 122, 130, 130, 145, 147, 165, 168, 173, 173, 227, 271, 292], "permittivity_that_each_adds": [0.08, 0.05, 0.08, 0.03, 0.01, 0.02, 0.12, 0.04, 0.31, 0.01, 0.07, 0.16, 0.01, 0.06, 0.65, 0.12, 0.13, 0.26, 0.12, 0.17, 0.38], "other_optical_frequencies_cm-1": [], "highest_polar_longitudinal_frequency_cm-1": 310}, "structure": {"cell": {"a": 13.753, "b": 6.366, "c": 6.272, "beta": 116.12}, "sites": [["Ag", "4c", 0.1113, 0, 0.8247], ["In", "4c", 0.1216, 0.4691, 0.3816], ["Te", "2a", 0, 0.735, 0], ["Te", "4c", 0.248, 0.2225, 0.2353], ["S", "2b", 0, 0.2532, 0.5]], "relaxed_in": "r²SCAN+rVV10", "starting_structure": "a calculated one, made by putting other elements into a structure from the Materials Project or the Crystallography Open Database and relaxing it with the learned potential PET-OMat"}, "ground_state": {"method": "r²SCAN+rVV10", "program": "dft", "energy_above_hull_meV_per_atom": 22, "magnetic_order": "none"}, "notes_on_the_results": {"notes": ["The least direct gap is only 0.60 eV in r²SCAN, whose gaps are usually too narrow, so the electronic permittivity and the figures that follow from it may be too large. In our tests r²SCAN's ε∞ was 7% above measurement in GaAs, but 29% in Cu₂O, whose band edge has d states.", "Of the 2.89 that the ions add to the mean permittivity, 0.65 comes from the vibration at 165 cm⁻¹ (kinetic energy 50% Te and 48% In), 0.38 from that at 292 cm⁻¹ (88% S and 11% In) and 0.31 from that at 122 cm⁻¹ (62% Te and 33% Ag). The lowest vibration that adds 0.1 or more is at 96 cm⁻¹ (65% Ag, 18% Te and 16% In), and adds 0.12. The polar vibrations' mean frequency, weighted by what each adds and taken over inverse squares, is 113 cm⁻¹. That leaves out those under 30 cm⁻¹, which together add only 0.08.", "The lowest optical vibration's kinetic energy is 61% Ag and 27% Te, and the highest one's 88% S and 11% In."], "on_the_method": {"known_error": "In our tests against measurements, in r²SCAN, electronic permittivities over 5, in transition metals' compounds, were typically 16% too high (12 crystals), and static ones under 20 in those compounds were 13% off (10, mostly measured at room temperature)."}}, "run_times": {"this_property": ["r²SCAN+rVV10 finite-difference Γ-point phonons with their ground state (8 atoms, 147 k-points): 2.5 min on 16 vCPUs (AMD EPYC).", "r²SCAN DFPT permittivity and Born charges with their ground state (8 atoms, 147 k-points, 147-point k-mesh for the density and further k-points of its own for the field's response): 88 s on 16 vCPUs (Intel Xeon).", "Together these used 63 vCPU-minutes."]}}